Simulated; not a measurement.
{"formula": "Ba3Rh4In4", "space_group": "I-43m", "property": "Bader charges", "method": {"name": "r²SCAN, with Bader's analysis of the density", "program": "our DFT code", "known_error": "In our tests on over 100 crystals, our DFT code's and VASP's mean charges of an element differed by 0.01 e in the median, and by about 0.3 e at most, in perchlorates, where our DFT code's match a calculation with all the electrons."}, "notes": ["A Bader charge is not an oxidation state: in a salt it's usually smaller, and in an alloy it also counts how the atoms share the space.", "Our own script averages the atoms' charges, and gives any maximum of the density on a bond between two like atoms of a non-metal or metalloid to those atoms.", "Electrons between the atoms, as in an electride, count as an atom's unless the density has a maximum there."], "structure": {"cell": {"a": 8.284}, "sites": [["Ba", "6b", 0, 0.5, 0.5], ["Rh", "8c", 0.1176, 0.1176, 0.1176], ["In", "8c", 0.3028, 0.3028, 0.3028]], "relaxed_in": "r²SCAN", "starting_structure": "a calculated one from the Open Quantum Materials Database"}, "values": {"mean_charges_e": {"Ba": 1.18, "Rh": -0.81, "In": -0.07}, "mean_basin_volumes_Å3": {"Ba": 28.1, "Rh": 22.9, "In": 27.1}}, "ground_state": {"method": "r²SCAN", "program": "our DFT code", "energy_above_hull_meV_per_atom": 0, "magnetic_order": "none"}, "run_times": {"this_property": ["Our DFT code, r²SCAN single point with Bader charges (11 atoms, 7×7×7 k-mesh): 23 s on 4 vCPUs (AMD EPYC)."]}}